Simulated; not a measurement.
{"formula": "NaVS2", "space_group": "R3m", "property": "a calculation that gave no result", "of": {"calculation": "magnetocrystalline anisotropy", "settings": {"functional": "r2SCAN", "self-consistent": false}}, "method": {"name": "magnetocrystalline anisotropy, for the crystal as relaxed in r²SCAN", "program": "dft"}, "notes": ["The remaining notes are on the crystal's structure and ground state.", "A real form can lie above another if it is made at high pressure or temperature. DFT can also misrank two forms, as r²SCAN puts rutile above anatase, and hcp Co above bcc.", "r²SCAN can choose the wrong magnetic order, or give one to a crystal that really has none."], "caution": "The crystal's structure or ground state is in some doubt; see the notes after the results.", "structure": {"cell": {"a": 3.543, "c": 20.115}, "sites": [["Na", "3a", 0, 0, 0], ["V", "3a", 0, 0, 0.1681], ["S", "3a", 0, 0, 0.5693], ["S", "3a", 0, 0, 0.7665]], "relaxed_in": "r²SCAN", "starting_structure": "a calculated one from the Materials Project"}, "ground_state": {"method": "r²SCAN", "program": "dft", "energy_above_hull_meV_per_atom": 20, "magnetic_order": "antiferromagnetic", "kind_of_order_is_decided_in_this_method": false}, "notes_on_the_results": {"notes": ["The anisotropy is not settled, since the spins' response to spin–orbit coupling comes out unstable. An unstable response may be the method's fault, or the calculated collinear order may be no minimum.", "The remaining notes are on the crystal's structure and ground state.", "The crystal lies 20 meV per atom above another structure of this formula, one from the Materials Project in space group R-3m.", "The magnetic order is undecided, since the lowest states are too close to rank with confidence.", "In its magnetic order, a distortion strains the crystal by up to 1.0% and shifts atoms by up to 0.03 Å, which is averaged out in the structure that is given.", "Calculated moments can open a gap as narrow as this crystal's in one that is really a metal, as r²SCAN's do in TaSe₂, though a real gap may also be wider."]}, "run_times": {"this_calculation": ["r²SCAN single point with force-theorem magnetic anisotropy, stopped by an error, 3 runs (16 atoms, 144 k-points, spin-polarised): 1.7 to 2.7 min each on 16 vCPUs (AMD EPYC), summing to 6.2 min."]}}